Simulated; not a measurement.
{"formula": "Nd3ReO7", "space_group": "Cmcm", "property": "lattice thermal conductivity", "of": {"temperature_K": 300}, "method": {"name": "harmonic phonons by finite displacements in r²SCAN", "program": "Our DFT code for the forces and phonopy 4.13 for the interpolation, with our own scripts for the force constants and sums", "known_error": "In our tests of r²SCAN, 11 of 136 crystals with a measured structure had an imaginary mode, and in 7 crystals whose lowest mode was at 20i to 73i cm⁻¹, VASP's lay within 9 cm⁻¹ of it."}, "notes": ["Wavevectors q are in the reciprocal axes of the conventional cell.", "Our tests of these vibrations against measurement had no crystal with a partly filled 4f shell in the core.", "The values leave out spin–orbit coupling.", "The remaining notes are on the crystal's structure and ground state.", "Nd is calculated as trivalent, with its 4f electrons held in the core, so their moment and levels are left out. Its PAW file is pslibrary's, regenerated with an added f projector that was set by agreement with VASP.", "r²SCAN can choose the wrong magnetic order, or give one to a crystal that really has none."], "caution": "Some of these results are doubtful; see the notes after them.", "values": {"conductivity_W_per_m_K": null}, "structure": {"cell": {"a": 10.906, "b": 7.416, "c": 7.639}, "sites": [["Nd", "4a", 0, 0, 0], ["Nd", "8g", 0.221, 0.3059, 0.25], ["Re", "4b", 0, 0.5, 0], ["O", "4c", 0, 0.4222, 0.25], ["O", "8g", 0.1309, 0.0249, 0.25], ["O", "16h", 0.1253, 0.3154, 0.5383]], "relaxed_in": "r²SCAN", "starting_structure": "a measured one from the Crystallography Open Database"}, "ground_state": {"method": "r²SCAN", "program": "our DFT code", "energy_above_hull_meV_per_atom": 40, "magnetic_order_without_4f_moments": "antiferromagnetic"}, "notes_on_the_results": {"notes": ["No conductivity was calculated, since the Boltzmann equation needs every phonon to be real.", "There are imaginary modes at 6 of the 6 wavevectors that were calculated. The lowest calculated mode is 75i cm⁻¹ at the zone-boundary point q = (1, 0, 0). It has 83% of its kinetic energy on Nd and 16% on O, and moves the atoms mostly along b. Nd moves furthest. So the crystal would distort at 0 K, unless zero-point motion prevents it. Heat can make such a structure stable, which harmonic phonons can't show.", "The remaining notes are on the crystal's structure and ground state.", "Without a U, the gap in r²SCAN of a compound with moments on an open d shell can be several times too narrow.", "The ground state leaves out spin–orbit coupling, which is strong on Re, and can change or remove the moments, and with them the order and any gap."]}, "run_times": {"this_property": ["Our DFT code, r²SCAN single point, 91 runs (spin-polarised): from 53 s (22 atoms, 256 k-points) to 7.0 min (44 atoms, 128 k-points) on 16 vCPUs, summing to 5.0 h.", "Our DFT code, PBEsol+U single point, 4 runs (22 atoms, spin-polarised): from 10 s (16 k-points, light settings) to 27 s (36 k-points) on 4 vCPUs (AMD EPYC), summing to 73 s.", "Our DFT code, PBEsol+U single point (22 atoms, 128 k-points, spin-polarised): 21 s on 16 vCPUs (AMD EPYC).", "Our DFT code, PBEsol+U search for the lowest filling of the orbitals, 2 runs (22 atoms, 8 k-points, spin-polarised, light settings): 9 to 50 s each on 4 vCPUs (AMD EPYC).", "Our DFT code, PBEsol+U relaxation (22 atoms, 60 k-points, spin-polarised, 7 steps): 79 s on 16 vCPUs (AMD EPYC).", "Our DFT code, PBEsol+U single point with band energies, 2 runs (22 atoms, 128 k-points, spin-polarised): 21 s (bands at 10 k-points) and 39 s (bands at 114 k-points) on 16 vCPUs (AMD EPYC).", "Our DFT code, PBEsol+U DFPT permittivity and Born charges with their ground state (22 atoms, 128 k-points, 512-point k-mesh for the field's response in a reduced basis, spin-polarised): 7.1 min on 32 vCPUs (AMD EPYC).", "phonopy, phonon spectrum and thermal properties from given force constants (22 atoms): 4 s on 4 vCPUs (AMD EPYC).", "phonopy, phonon density of states from given force constants (22 atoms): 2 s on 4 vCPUs (AMD EPYC).", "Together these used 84 vCPU-hours."]}}